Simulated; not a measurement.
{"formula": "Sr3Pt2Sb4", "space_group": "C2/m", "property": "electric field gradients and quadrupole couplings", "method": {"name": "r²SCAN+rVV10", "program": "dft", "known_error": "These runs use's own PAW data, which differ from the ground state's."}, "notes": ["The gradients are for atoms at rest. Vzz is the tensor's principal value of largest size. A coupling is the size of eQVzz/h, for the isotope's tabulated quadrupole moment Q (Stone, IAEA, INDC(NDS)-0833, 2021). A site's number counts its element's sites in the structure's order.", "Spin–orbit coupling is left out, which can move the gradients at and beside Pt and Sb. In our tests it moved some heavy elements' by next to nothing, and Bi's in Bi₂Se₃ by over half.", "We haven't compared a gradient at Pt with measurement, so the known error doesn't cover it."], "caution": "Some of these results are doubtful; see the notes after them.", "structure": {"cell": {"a": 11.849, "b": 4.764, "c": 9.341, "beta": 110.99}, "sites": [["Sr", "2a", 0, 0, 0], ["Sr", "4i", 0.379, 0, 0.3183], ["Pt", "4i", 0.3269, 0, 0.6688], ["Sb", "4i", 0.1187, 0, 0.4094], ["Sb", "4i", 0.2833, 0, 0.9269]], "relaxed_in": "r²SCAN+rVV10", "starting_structure": "a calculated one from the Alexandria database"}, "values": {"sites": {"Sr1": {"Vzz_1e21_V_per_m2": 1.34, "asymmetry": 0.73, "isotope": "87Sr", "quadrupole_coupling_size_MHz": 9.92, "highest_NQR_line_MHz": 1.58}, "Sr2": {"Vzz_1e21_V_per_m2": 3.79, "asymmetry": 0.87, "isotope": "87Sr", "quadrupole_coupling_size_MHz": 28.0, "highest_NQR_line_MHz": 4.36}, "Pt": {"Vzz_1e21_V_per_m2": 13.3, "asymmetry": 0.9, "Vzz_axis": "at 53° to its shortest bond (to Sb)"}, "Sb1": {"Vzz_1e21_V_per_m2": 15.4, "asymmetry": 0.16, "isotope": "121Sb", "quadrupole_coupling_size_MHz": 202, "highest_NQR_line_MHz": 60.1}, "Sb2": {"Vzz_1e21_V_per_m2": -33.7, "asymmetry": 0.44, "isotope": "121Sb", "quadrupole_coupling_size_MHz": 442, "highest_NQR_line_MHz": 128}}}, "ground_state": {"method": "r²SCAN+rVV10", "program": "dft", "energy_above_hull_meV_per_atom": 97, "magnetic_order": "none"}, "notes_on_the_results": {"notes": ["By Löwdin's projections in the DFT code, Pt's d orbitals hold 9.11 electrons, and dxy + dx²−y² − (dxz + dyz)/2 − dz² is −0.01, with z along the axis of Vzz. These counts move charge from anions to cations, so they compare only between sites with like neighbours, and to about 0.03 electron. A positive imbalance makes Vzz more positive, but uneven p orbitals, which aren't counted, often outweigh it.", "The gradient at Pt is what is left of large parts that cancel.", "At Sr1, Sr2, Sb1 and Sb2, a coarser mesh of k-points may change the gradient by up to a quarter, or by 0.04 × 10²¹ V/m² where it is small.", "Where the asymmetry is near 1, Vzz's sign and axis say little."]}, "run_times": {"this_property": ["r²SCAN+rVV10 single point with electric field gradients (9 atoms, 1,728 k-points): 2.3 min on 16 vCPUs (Intel Xeon).", "r²SCAN+rVV10 single point with electric field gradients on a coarser k-mesh as a check (9 atoms, 810 k-points): 1.9 min on 4 vCPUs (Intel Xeon).", "r²SCAN+rVV10 single point (9 atoms, 450 k-points): 23 s on 16 vCPUs (AMD EPYC).", "Together these used 51 vCPU-minutes."]}}